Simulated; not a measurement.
{"formula": "Mg3FeCr8O16", "space_group": "P1", "property": "effective masses", "method": {"name": "r²SCAN+U without spin–orbit coupling or phonons, as the bare bands' conductivity masses, averaged over each edge's carriers at 300 K", "program": "The DFT code and BoltzTraP2 26.3.1"}, "notes": ["A carrier's mass is the harmonic mean over directions.", "The distance to the next band is the least at one k-point, among the states within 0.1 eV of the edge.", "The moments are held in their order, which a real crystal may have lost at 300 K. Another order, even of nearly the same energy, can halve or double a heavy mass.", "Values are capped at 50 mₑ. A heavier mass is only rough, and the interpolation's noise can make it far too light.", "The calculated cell is nearly 4 copies of a smaller one. That folds the bands, so the next band can be the same one, brought from another wavevector.", "These masses can depend strongly on the U, and with the same U two codes differed by a quarter in one of our tests. Real carriers in such a crystal may hop as small polarons, which are left out.", "The remaining notes are on the crystal's structure and ground state.", "In our tests on oxides, the gap in r²SCAN with a U missed measured ones by 0.5 eV on average, and was about as often too wide as too narrow.", "r²SCAN+U can choose the wrong magnetic order, or give one to a crystal that really has none.", "With a U, an order of the d orbitals can distort a crystal far more than it really does."], "caution": "Some of these results are doubtful; see the notes after them.", "values": {"electron_mass_mₑ": 3.0, "electron_masses_by_direction_mₑ": {"at 4° from a": 1.4, "at 11° from the normal to the ac plane": 5.1, "normal to the ab plane": 12}, "electron_density_of_states_mass_mₑ": 3.4, "effective_density_of_conduction_states_at_300_K_per_cm3": 1.6e+20, "distance_to_the_next_conduction_band_of_its_spin_eV": 0.04, "hole_mass_mₑ": 33, "hole_masses_by_direction_mₑ": {"along a": 11, "at 3° from the normal to the ac plane": "over 50", "at 7° from the normal to the ab plane": "over 50"}, "hole_density_of_states_mass_mₑ": 13, "effective_density_of_valence_states_at_300_K_per_cm3": 1.2e+21, "distance_to_the_next_valence_band_of_its_spin_eV": 0.75}, "structure": {"cell": {"a": 5.885, "b": 5.918, "c": 10.215, "alpha": 89.81, "beta": 73.47, "gamma": 60.21}, "sites": [["Mg", "1a", 0, 0, 0], ["Mg", "1a", 0.0024, 0.5003, 0.4988], ["Mg", "1a", 0.7539, 0.6265, 0.8742], ["Fe", "1a", 0.7487, 0.1226, 0.3752], ["Cr", "1a", 0.3737, 0.813, 0.4382], ["Cr", "1a", 0.3752, 0.0623, 0.1853], ["Cr", "1a", 0.3764, 0.064, 0.6884], ["Cr", "1a", 0.3774, 0.3136, 0.9369], ["Cr", "1a", 0.3781, 0.5625, 0.1864], ["Cr", "1a", 0.3776, 0.5656, 0.6881], ["Cr", "1a", 0.8772, 0.0652, 0.6871], ["Cr", "1a", 0.8783, 0.5601, 0.1864], ["O", "1a", 0.1336, 0.7074, 0.5699], ["O", "1a", 0.135, 0.2067, 0.0661], ["O", "1a", 0.1381, 0.6585, 0.0662], ["O", "1a", 0.1387, 0.931, 0.7961], ["O", "1a", 0.1401, 0.1597, 0.5666], ["O", "1a", 0.1414, 0.4289, 0.2947], ["O", "1a", 0.161, 0.4213, 0.8055], ["O", "1a", 0.1619, 0.9182, 0.3049], ["O", "1a", 0.5929, 0.206, 0.069], ["O", "1a", 0.5937, 0.7086, 0.5683], ["O", "1a", 0.6096, 0.2005, 0.5815], ["O", "1a", 0.6128, 0.4695, 0.308], ["O", "1a", 0.6154, 0.6951, 0.0777], ["O", "1a", 0.6154, 0.9138, 0.304], ["O", "1a", 0.6166, 0.9683, 0.8082], ["O", "1a", 0.6195, 0.4201, 0.8071]], "relaxed_in": "r²SCAN+U (U = 2.5 eV on Fe and 1 eV on Cr)", "starting_structure": "a calculated one from the Materials Project"}, "ground_state": {"method": "r²SCAN+U", "program": "dft", "energy_above_hull_meV_per_atom": 0, "magnetic_order": "antiferromagnetic"}, "notes_on_the_results": {"notes": ["Holes: 11.0 mₑ along a, 2400 at 3° from the normal to the ac plane and 7200 at 7° from the normal to the ab plane, with a harmonic mean of 32.7. Their density-of-states mass, with all bands and valleys, is 13.0 mₑ. At the edge's own wavevector, the next band of its spin lies 0.81 eV lower. Among the states within 0.1 eV of the edge, that vertical distance falls to about 0.75 eV.", "The remaining notes are on the crystal's structure and ground state.", "The crystal's relaxation began in space group R3m with 28 atoms in the primitive cell, and didn't keep that symmetry."], "on_the_method": {"known_error": "We have no test on magnets or on bands as narrow as its holes', whose masses depend strongly on the functional and the U, and whose real carriers often hop as small polarons."}}, "run_times": {"this_property": ["r²SCAN+U single point with band energies, 7 runs (56 atoms, 80 k-points, spin-polarised): from 3.1 min (bands at 50 k-points) to 11 min (bands at 288 k-points) on 16 vCPUs (AMD EPYC), summing to 46 min.", "BoltzTraP2, band interpolation and Boltzmann transport (56 atoms, 20 bands, 383 irreducible k-points): 8 s on 4 vCPUs (AMD EPYC).", "Together these used 12 vCPU-hours."]}}